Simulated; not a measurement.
{"formula": "LaFe4Sb12", "space_group": "Im-3", "property": "sound speeds, the Debye temperature, and rough estimates of the thermal conductivity", "method": {"name": "Christoffel's equation for sound, starting from the crystal as relaxed in optB86b-vdW", "program": "VASP 6.6.1", "run_in": "optB86b-vdW", "by_quantity": ["Debye temperature, longitudinal speed of sound, transverse speed of sound: optB86b-vdW, from the elastic constants"], "in_general": "The elastic constants, from strained cells in the ground state's own method, give the speeds and the Debye temperature. Cahill's model gives the conductivity of a glass, and Slack's formula a rough one for the crystal, with no scattering calculated and the anharmonicity guessed from Poisson's ratio. In our test on 51 measured crystals, with r²SCAN's elastic constants, Slack's was typically off by a factor of 2.6, either way. The ground state's own program gives the stresses. Our own scripts fit the elastic constants to them, and apply the published formulas."}, "structure": {"cell": {"a": 9.133}, "sites": [["La", "2a", 0, 0, 0], ["Fe", "8c", 0.25, 0.25, 0.25], ["Sb", "24g", 0, 0.1628, 0.3353]], "relaxed_in": "optB86b-vdW", "starting_structure": "a calculated one from the Materials Project"}, "values": {"longitudinal_sound_speed_of_a_polycrystal_in_km/s": 4.64, "shear_sound_speed_of_a_polycrystal_in_km/s": 2.73, "Debye_mean_of_the_sound_speeds_in_km/s": 3.0, "highest_sound_speed_in_any_direction_in_km/s": 5.03, "lowest_sound_speed_in_any_direction_in_km/s": 2.44, "acoustic_impedance_of_a_polycrystal_in_MRayl": 36.9, "Debye_temperature_from_the_elastic_constants_in_K": 317, "least_lattice_thermal_conductivity_at_300_K_by_Cahill's_model_in_W/(m_K)": 0.66, "lattice_thermal_conductivity_at_300_K_by_Slack's_formula_in_W/(m_K)": null}, "notes_on_the_results": {"notes": ["Sound, from the elastic constants by VASP's optB86b-vdW: in a polycrystal 4.64 km/s lengthwise and 2.73 in shear, from a bulk modulus of 92.2 GPa, a shear modulus of 59.1 GPa and a density of 7.95 g/cm³. Its acoustic impedance is 36.9 MRayl.", "The three waves' speeds in km/s are 5.03, 2.44 and 2.44 along a. Over all directions they range from 2.44 to 5.03.", "Debye temperature: 317 K, from a mean speed of 3.00 km/s, which is over the single crystal's directions and weights the slowest waves most.", "Cahill's model gives 0.66 W/(m K) at 300 K for the conductivity that its lattice would have as a glass, which is roughly the least that it could have.", "In optB86b-vdW it is a metal, whose electrons carry and scatter heat, so Slack's estimate is left out."]}, "run_times": {"this_calculation": ["The learned potential PET-OMat, finite-difference Hessian to precondition DFT's relaxation, 3 runs (17 atoms): 10 to 12 s each on 4 vCPUs (AMD EPYC), summing to 33 s.", "VASP, optB86b-vdW relaxation in a fixed cell for the elastic constants, 3 runs (17 atoms, 8×8×8 k-mesh, spin-polarised): from 30 min (2 steps) to 3.3 h (3 steps) on 32 vCPUs (AMD EPYC), summing to 6.6 h.", "Together these used 212 vCPU-hours."]}}